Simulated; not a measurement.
{"formula": "CeCd3P3", "space_group": "P6_3/mmc", "property": "refractive index and optical absorption", "method": {"name": "r²SCAN by independent particles, moved to HSE06's gap, without excitons, local fields, phonons or spin–orbit coupling", "program": "dft", "known_error": "We have no test on magnets, and in our tests on 54 other crystals with direct gaps over 1.2 eV, it missed the refractive index measured below the gap by 3% on average."}, "notes": ["In a magnet one shift for all transitions is crude, and those within an ion's own shell, which colour many such crystals, are missing. r²SCAN misplaces the f levels of Ce, so the transitions from or to them are unreliable.", "Spin–orbit coupling, which is left out, splits a partly filled f shell, and may change the gap and this spectrum markedly.", "The onsets share the error of HSE06's gap. We have no test on such magnets, and in our tests on 44 magnetic insulators of 3d metals HSE06 missed the measured gap by 0.7 eV on average.", "The remaining notes are on the crystal's structure and ground state.", "r²SCAN leaves the 4f electron of trivalent Ce at the Fermi level, which can make an insulator a metal. A partly filled 4f shell has several states in r²SCAN, and a calculation can end in one that is up to 0.1 eV per atom above the lowest.", "In our tests on intermetallic compounds and pnictides of trivalent Ce, HSE06 narrowed the gap in over a third, and widened it in most others. So the gap in r²SCAN can be too wide as well as too narrow.", "r²SCAN can choose the wrong magnetic order, or give one to a crystal that really has none."], "caution": "Some of these results are doubtful; see the notes after them.", "structure": {"cell": {"a": 4.296, "c": 21.093}, "sites": [["Ce", "2a", 0, 0, 0], ["Cd", "2c", "1/3", "2/3", 0.25], ["Cd", "4f", "1/3", "2/3", 0.6271], ["P", "2d", "1/3", "2/3", 0.75], ["P", "4f", "1/3", "2/3", 0.0782]], "relaxed_in": "r²SCAN", "starting_structure": "a calculated one, made by putting other elements into a structure from the Materials Project or the Crystallography Open Database and relaxing it with the learned potential PET-OMat"}, "values": {"refractive_index_at_long_wavelengths": 3.28, "electronic_permittivity": 10.8, "refractive_index_at_589_nm": 4.0, "refractive_index_at_589_nm_by_polarisation": {"across c": 4.06, "along c": 3.91}, "birefringence_at_long_wavelengths": 0.148, "birefringence_at_589_nm": 0.165, "abbe_number": null, "onset_of_direct_absorption_at_1_per_μm_eV": 1.2, "onset_above_band_gap_eV": 0.04, "onset_of_direct_absorption_at_10_per_μm_eV": 2.3, "direct_absorption_at_589_nm_per_μm": 8.1, "efficiency_of_an_ideal_solar_cell_0.5_μm_thick_by_direct_absorption_percent": 26.7}, "ground_state": {"method": "r²SCAN", "program": "dft", "energy_above_hull_meV_per_atom": 0, "magnetic_order": "antiferromagnetic", "kind_of_order_is_decided_in_this_method": false}, "notes_on_the_results": {"notes": ["Every transition is moved up by 0.33 eV, which makes the least direct gap 1.16 eV, as in HSE06. That is also its band gap, to within 0.02 eV.", "The transition across r²SCAN's least direct gap is weak: its Kane energy 2|p|²/m is 0.03 eV, as a mean over polarisations (0.04 across c and 0.02 along c). Several states lie at each end, and the Kane energy is summed over those at one end. The first transition at that point whose mean Kane energy is 1 eV or more lies 1.34 eV higher.", "Some polarisation reaches 1 per μm at 1.18 eV, and at 1.76 eV all of them do, a spread of 0.59 eV. By axis, it is first reached at 1.19 eV across c and 1.76 eV along c. In between, the strongest absorption falls back to 1.0 per μm, at 1.52 eV.", "Up to 8 eV, the mean ε₂, smoothed by 0.1 eV, has a peak of 17 at 3.3 eV.", "Light of 589 nm lies above the direct gap, so the index there is the real part of a complex one, which we haven't tested and which can change fast with the wavelength. The mean index rises by 0.6998 from 656 to 486 nm, for an Abbe number of 4.3, which doesn't count, since the crystal absorbs at or near those wavelengths.", "Sunlight (AM1.5G) offers 42.4 mA/cm² above the band gap of 1.15 eV, of which a film 500 nm thick on a mirror, with no reflection at its front, absorbs 34.0. With only the radiative loss of a perfect absorber with that gap, a film's efficiency would be 26.7%.", "The order of its spins splits polarisations that the given structure makes alike, so the spread of the onsets is unsure, and the birefringence may owe something to that order.", "The remaining notes are on the crystal's structure and ground state.", "The magnetic order is undecided, since the lowest states are too close to rank with confidence.", "The gap depends on the order: in r²SCAN and on the same k-points, another state, with a net moment of 1.0 μB per formula unit, has a gap that is 0.08 eV narrower."]}, "run_times": {"this_property": ["HSE06 single point with band energies, 2 runs (28 atoms, 15 k-points, bands at 10 k-points, spin-polarised): 15 to 23 min each on 32 vCPUs (Intel Xeon).", "PBEsol+U single point, 2 runs (28 atoms, 6 k-points, spin-polarised): 51 s to 2.0 min each on 4 vCPUs (Intel Xeon).", "PBEsol+U search for the lowest filling of the orbitals (28 atoms, 6 k-points, spin-polarised, light settings): 3.4 min on 4 vCPUs (Intel Xeon).", "HSE06 single point with band energies, with its SCF unconverged (28 atoms, 15 k-points, bands at 10 k-points, spin-polarised): 8.4 min on 32 vCPUs (Intel Xeon).", "r²SCAN single point with independent-particle optics, 2 runs (28 atoms, 144 k-points, spin-polarised): 4.7 min (1 k-point for the optics, 89 empty bands) and 4.3 h (172 empty bands, k·p interpolation between the k-points) on 16 vCPUs (Intel Xeon).", "Together these used 96 vCPU-hours."]}}